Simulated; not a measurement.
{"formula": "C7H12NO5P", "space_group": "P-1", "property": "orbital make-up of the electronic states", "method": {"name": "r²SCAN+rVV10, with Löwdin's projections of the states", "program": "our DFT code", "known_error": "In our tests on 61 crystals, our DFT code and VASP agreed within 0.05 eV on a centre and 1 point on a share nine times in ten, but another choice of orbitals often changes a share by 10 to 60% of itself, and typically moves a centre by 0.1 eV, or by 0.3 for an early metal's d and 0.7 for a metal's p."}, "notes": ["Our DFT code projects the states on free atoms' orbitals, made orthogonal by Löwdin's method, and our own script averages over energy, so counts and shares are approximate.", "A shell's centre is the mean energy of the middle 80% of its filled states, over all its element's atoms, and its marks are the means around their 10% and 90% points. Its count includes its share of the bonds, so a formally empty shell has one too.", "What a shell has below the lowest energy that is counted, as in the 2s bands of N, O and F, is left out, so its count can be short.", "Energies are from the valence-band top, and states are counted down to −12 eV. A shell may have gaps between its marks, so its centre is a mean and needn't be a level. Weight in a distant band can pull a mark far out, and the centre too.", "The shares of the highest filled and the lowest empty state are means over any states that are degenerate with them. Those within 0.3 eV can differ, since a flatter band nearby can outweigh that state.", "The rest of the states lies in shells that aren't named, such as most elements' outer s, or in no orbital, as between the atoms.", "The remaining notes are on the crystal's structure and ground state.", "In a crystal of molecules, the gap in r²SCAN+rVV10 was typically 35 to 45% narrower than by G₀W₀ in our tests."], "caution": "The crystal's structure or ground state is in some doubt; see the notes after the results.", "structure": {"cell": {"a": 5.094, "b": 9.493, "c": 10.241, "alpha": 111.34, "beta": 103.41, "gamma": 88.11}, "sites": [["C", "2i", 0.0269, 0.2246, 0.4387], ["C", "2i", 0.0699, 0.7057, 0.3274], ["C", "2i", 0.1206, 0.8004, 0.4722], ["C", "2i", 0.1293, 0.4119, 0.7241], ["C", "2i", 0.223, 0.3426, 0.4912], ["C", "2i", 0.2738, 0.4377, 0.6356], ["C", "2i", 0.3805, 0.8451, 0.2737], ["H", "2i", 0.0134, 0.8499, 0.6734], ["H", "2i", 0.1209, 0.9005, 0.9141], ["H", "2i", 0.0211, 0.5652, 0.9029], ["H", "2i", 0.2265, 0.4346, 0.9382], ["H", "2i", 0.2732, 0.8925, 0.5157], ["H", "2i", 0.2734, 0.9494, 0.3033], ["H", "2i", 0.337, 0.3588, 0.4204], ["H", "2i", 0.3505, 0.5794, 0.9048], ["H", "2i", 0.461, 0.8335, 0.1812], ["H", "2i", 0.4261, 0.5306, 0.6812], ["H", "2i", 0.4596, 0.9331, 0.8531], ["H", "2i", 0.5452, 0.8454, 0.3638], ["P", "2i", 0.2344, 0.1834, 0.0462], ["O", "2i", -0.0567, 0.1937, 0.0768], ["O", "2i", 0.1967, 0.7164, 0.2287], ["O", "2i", 0.2383, 0.0519, 0.9075], ["O", "2i", 0.3046, 0.3394, 0.0515], ["O", "2i", 0.4214, 0.1523, 0.178], ["N", "2i", 0.1858, 0.5041, 0.8771]], "relaxed_in": "r²SCAN+rVV10", "starting_structure": "a measured one from the Crystallography Open Database"}, "values": {"filled_shells": {"C 2p": {"electrons_per_atom": 2.8, "centre_eV": -4.79, "lower_mark_eV": -9.2, "upper_mark_eV": -0.9}, "H 1s": {"electrons_per_atom": 0.6, "centre_eV": -6.33, "lower_mark_eV": -9.8, "upper_mark_eV": -3.0}, "P 3p": {"electrons_per_atom": 1.1, "centre_eV": -6.24, "lower_mark_eV": -9.0, "upper_mark_eV": -3.5}, "O 2p": {"electrons_per_atom": 4.9, "centre_eV": -4.02, "lower_mark_eV": -8.3, "upper_mark_eV": -1.6}, "N 2p": {"electrons_per_atom": 3.9, "centre_eV": -8.06, "lower_mark_eV": -10.0, "upper_mark_eV": -4.5}}, "shares_within_0.3_eV_of_the_valence_band_top_percent": {"C 2p": 70, "O 2p": 25, "H 1s": 3, "the rest": 1}, "shares_within_0.3_eV_of_the_conduction_band_bottom_percent": {"C 2p": 90, "H 1s": 2, "O 2p": 1, "the rest": 7}, "shares_of_the_highest_filled_state_percent": {"C 2p": 75, "O 2p": 21, "H 1s": 2, "the rest": 1}, "shares_of_the_lowest_empty_state_percent": {"C 2p": 90, "O 2p": 2, "H 1s": 1, "the rest": 7}}, "ground_state": {"method": "r²SCAN+rVV10", "program": "our DFT code", "energy_above_hull_meV_per_atom": 138, "magnetic_order": "none"}, "notes_on_the_results": {"notes": ["The remaining notes are on the crystal's structure and ground state.", "The crystal's relaxation moved far from the starting structure.", "Its volume ends 8% smaller and its cell's a ends 10% shorter than in the measured structure from which it began. The calculation leaves out thermal and zero-point expansion."]}, "run_times": {"this_property": ["Our DFT code, r²SCAN+rVV10 single point with density of states (52 atoms, 45 k-points, 462-point k-mesh for the density of states): 3.1 min on 16 vCPUs (Intel Xeon)."]}}